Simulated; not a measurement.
{"formula": "KTaOBr4", "space_group": "C2", "property": "electric field gradients and quadrupole couplings", "method": {"name": "r²SCAN+rVV10", "program": "dft", "known_error": "In our tests on 74 crystals, 83 quadrupole couplings of various elements lay typically 10% from the measured ones, and within 25% four times in five, though small ones can be far off."}, "notes": ["The gradients are for atoms at rest. Vzz is the tensor's principal value of largest size. A coupling is the size of eQVzz/h, for the isotope's tabulated quadrupole moment Q (Stone, IAEA, INDC(NDS)-0833, 2021). A site's number counts its element's sites in the structure's order.", "Spin–orbit coupling is left out, which can move the gradients at and beside Ta. In our tests it moved some heavy elements' by next to nothing, and Bi's in Bi₂Se₃ by over half.", "The remaining notes are on the crystal's structure and ground state.", "The gap of a halide in r²SCAN+rVV10 is typically 25 to 35% too narrow, by our tests.", "With spin–orbit coupling a gap in r²SCAN+rVV10 is usually too narrow, so it needn't be nearer the real one than the gap without."], "structure": {"cell": {"a": 13.283, "b": 3.901, "c": 7.558, "beta": 107.04}, "sites": [["K", "2a", 0, 0, 0], ["Ta", "2b", 0, 0.535, 0.5], ["O", "2b", 0, 0.0052, 0.5], ["Br", "4c", 0.1403, 0.4974, 0.3332], ["Br", "4c", 0.1439, 0.498, 0.8092]], "relaxed_in": "r²SCAN+rVV10", "starting_structure": "a calculated one, made by putting other elements into a structure from the Materials Project or the Crystallography Open Database and relaxing it with the learned potential PET-OMat"}, "values": {"sites": {"K": {"Vzz_1e21_V_per_m2": 0.77, "asymmetry": 0.53, "isotope": "39K", "quadrupole_coupling_size_MHz": 1.13, "highest_NQR_line_MHz": 0.589}, "Ta": {"Vzz_1e21_V_per_m2": -58.1, "asymmetry": 0.07, "isotope": "181Ta", "quadrupole_coupling_size_MHz": 4451, "highest_NQR_line_MHz": 953}, "O": {"Vzz_1e21_V_per_m2": -0.96, "asymmetry": 0.65, "isotope": "17O", "quadrupole_coupling_size_MHz": 0.596, "highest_NQR_line_MHz": 0.167}, "Br1": {"Vzz_1e21_V_per_m2": 19.8, "asymmetry": 0.42, "Vzz_axis": "towards a neighbouring Ta", "isotope": "79Br", "quadrupole_coupling_size_MHz": 148, "highest_NQR_line_MHz": 76.0}, "Br2": {"Vzz_1e21_V_per_m2": 20.6, "asymmetry": 0.37, "Vzz_axis": "towards a neighbouring Ta", "isotope": "79Br", "quadrupole_coupling_size_MHz": 154, "highest_NQR_line_MHz": 78.5}}}, "ground_state": {"method": "r²SCAN+rVV10", "program": "dft", "energy_above_hull_meV_per_atom": 0, "magnetic_order": "none"}, "notes_on_the_results": {"notes": ["By Löwdin's projections, Br1's p orbital along the axis of Vzz holds 1.67 electrons, and the two across it 1.86 each on average; Br2's p orbital along the axis of Vzz holds 1.67 electrons, and the two across it 1.86 each on average. These counts move charge from anions to cations, so they compare only between sites with like neighbours, and to about 0.03 electron. In our tests an imbalance of under 0.2 electron followed the gradient poorly."]}, "run_times": {"this_property": ["r²SCAN+rVV10 single point with electric field gradients (7 atoms, 225 k-points): 43 s on 4 vCPUs (Intel Xeon).", "r²SCAN+rVV10 single point (7 atoms, 225 k-points): 52 s on 4 vCPUs (Intel Xeon).", "Together these used 6.3 vCPU-minutes."]}}